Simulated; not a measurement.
{"formula": "SmRu2B2", "space_group": "Fddd", "property": "orbital make-up of the electronic states", "method": {"name": "r²SCAN, with Löwdin's projections of the states", "program": "our DFT code", "known_error": "In our tests on 61 crystals, our DFT code and VASP agreed within 0.05 eV on a centre and 1 point on a share nine times in ten, but another choice of orbitals often changes a share by 10 to 60% of itself, and typically moves a centre by 0.1 eV, or by 0.3 for an early metal's d and 0.7 for a metal's p."}, "notes": ["Our DFT code projects the states on free atoms' orbitals, made orthogonal by Löwdin's method, and our own script averages over energy, so counts and shares are approximate.", "A shell's centre is the mean energy of the middle 80% of its filled states, over all its element's atoms, and its marks are the means around their 10% and 90% points. Its count includes its share of the bonds, so a formally empty shell has one too.", "Energies are from the Fermi level, and states are counted down to −12 eV, or −17 for Sm 5d and B 2p. A shell may have gaps between its marks, so its centre is a mean and needn't be a level. Weight in a distant band can pull a mark far out, and the centre too.", "Densities of states are of both spins, and are converged to about 5%, except beside narrow peaks and in dips. Those at the Fermi level are averaged over about 0.1 eV, so beside a steep edge they take in its tail.", "The rest of the states lies in shells that aren't named, such as most elements' outer s, or in no orbital, as between the atoms. Most metals' empty p shells aren't projected on, so their neighbours' counts and shares take in part of that weight.", "The d shell of Sm is wide enough to take in part of the neighbours' states, so its weight in the filled states and at the Fermi level can be too high.", "The remaining notes are on the crystal's structure and ground state.", "Sm is calculated as trivalent, with its 4f electrons held in the core, so their moment and levels are left out. Its PAW file is pslibrary's, regenerated with an added f projector that was set by agreement with VASP."], "structure": {"origin_choice": 2, "cell": {"a": 6.549, "b": 9.025, "c": 9.856}, "sites": [["Sm", "8a", 0.125, 0.125, 0.125], ["Ru", "16g", 0.125, 0.125, 0.4876], ["B", "16f", 0.125, 0.4399, 0.125]], "relaxed_in": "r²SCAN", "starting_structure": "a calculated one from the Materials Project"}, "values": {"filled_shells": {"Sm 5d": {"electrons_per_atom": 1.9, "centre_eV": -2.58, "lower_mark_eV": -6.8, "upper_mark_eV": -0.5}, "Ru 4d": {"electrons_per_atom": 7.2, "centre_eV": -2.64, "lower_mark_eV": -5.6, "upper_mark_eV": -0.6}, "B 2p": {"electrons_per_atom": 2.3, "centre_eV": -3.22, "lower_mark_eV": -4.9, "upper_mark_eV": -1.2}}, "states_at_the_fermi_level_per_eV_per_atom": 0.34, "mean_states_per_eV_per_atom_in_ranges_from_the_fermi_level": {"−1.5 to 0 eV": 0.79, "−0.3 to 0 eV": 0.53, "0 to 0.3 eV": 0.28, "0 to 1.5 eV": 0.34}, "shares_at_the_fermi_level_percent": {"Ru 4d": 60, "B 2p": 17, "Sm 5d": 14, "the rest": 10}, "states_at_the_fermi_level_per_eV_per_atom_of_its_element": {"Sm 5d": 0.24, "Ru 4d": 0.51, "B 2p": 0.14}}, "ground_state": {"method": "r²SCAN", "program": "our DFT code", "energy_above_hull_meV_per_atom": 0, "magnetic_order_without_4f_moments": "none"}, "notes_on_the_results": {"notes": ["Within 1.5 eV of the Fermi level the density of states, per eV and atom and averaged over about 0.1 eV, is highest (1.19) at the lower end of that range. Within 1.5 eV of the Fermi level it is lowest (0.23) at +0.50 eV."]}, "run_times": {"this_property": ["Our DFT code, r²SCAN single point with density of states (10 atoms, 8×8×8 k-mesh, 14×14×14 k-mesh for the density of states): 28 s on 16 vCPUs (AMD EPYC)."]}}